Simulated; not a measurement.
{"material": "amorphous Ta₇₆La₁₆Ti₈ oxide", "family": "optical oxide films and glasses", "design": {"base": "Ta", "second": "La", "second_percent": 16, "third": "Ti", "third_percent": 8, "fourth": null, "fourth_percent": 0}, "nominal_atomic_percent": {"La": 4.85, "O": 69.7, "Ta": 23.03, "Ti": 2.42}, "method": "One cell of this glass, which learned potentials quenched from the melt and DFT then relaxed. One cell's values scatter about the glass's. Springs kept the hot anions from pairing. So fast a quench leaves more disorder than a real glass has, and the composition may really crystallise or unmix. VASP then calculated the cells in r²SCAN+rVV10 at one k-point, without spin. A cell counts as relaxed if no force is over 0.15 eV/Å. A learned potential proposes how the ions follow a strain or a field, and directions in which it slides are pinned. That can leave one cell's modulus a fifth too high. The moduli are Voigt's averages, an upper bound. Neighbours are counted within 1.32 times the cation's usual distance to its three nearest anions, and their means are over the cations. The mean bond length averages each kind of bond's median. The formation energy is from the elements' crystals and molecules, whose runs had their own cutoff and k-meshes, with no correction. The electrons' responses are plain r²SCAN's. The spectrum is of independent electrons on a finer mesh, with the empty bands raised by HSE06's shift. Tauc's line is fitted where α is 30,000 to 200,000 per cm, and no gap is given where it ends well below the cells' lowest transitions. The index is at 633 nm, from ε∞ in a finite field, with that spectrum's dispersion.", "check_against_measurements": {"summary": "Against measurements on dense films and bulk glasses of oxides and oxynitrides, this method's mean error, and its root-mean-square error in a change, were: density 1% low and 5% (45 cases); Young's modulus 18% low and 21% (29 cases); index 1% high and 3% (34 cases); dielectric constant κ 3% low and 37% (76 cases); Tauc gap 13% low and 23% (31 cases, and 1 with no value). Over amorphous materials of all sorts, they were 1% high and 2% for 50 bond lengths, and 1% high and 13% for 53 coordination numbers. No formation energy or thermal conductivity was compared.", "properties": {"density": {"bar": "met", "least_change_taken_as_resolved": "12%"}, "Young's modulus": {"bar": "missed, with an error in a change of 21% (23% among films), against a bar of 11% and 64% for predicting no change", "least_change_taken_as_resolved": "26%"}, "refractive index": {"bar": "missed, with an error in a change of 4.1% among films, against a bar of 3.5% and 19% for predicting no change", "least_change_taken_as_resolved": "7%"}, "dielectric constant κ": {"bar": "missed, with an error in a change of 37% (45% among films), against a bar of 15% and 90% for predicting no change", "least_change_taken_as_resolved": "57%"}, "Tauc gap": {"bar": "missed, with an error in a change of 23%, against a bar of 9% and 39% for predicting no change", "least_change_taken_as_resolved": "26%"}, "mean bond length": {"bar": "missed, with an error in a change of 2.7% among films, against a bar of 2% and 22% for predicting no change", "least_change_taken_as_resolved": "4%"}, "mean coordination number": {"bar": "missed, with an error in a change of 13% (15% among films), against a bar of 10% and 69% for predicting no change", "least_change_taken_as_resolved": "17%"}}}, "atoms_in_the_cell": {"La": 5, "O": 71, "Ta": 23, "Ti": 3}, "density_g_per_cm3": 7.037, "youngs_modulus_gpa": 91.107, "mean_coordination": 6.194, "mean_bond_length_angstrom": 2.09, "formation_energy_ev_per_atom": -3.184, "static_dielectric_constant": 17.223, "refractive_index": 2.072, "tauc_gap_ev": 4.454, "bulk_modulus_gpa": 71.402, "shear_modulus_gpa": 35.386, "electronic_dielectric_constant": 4.127, "hse06_gap_between_levels_at_gamma_ev": 4.252, "failures": [], "structure_from_the_learned_potential": {"cubic_cell_side_angstrom": 11.517, "positions_angstrom": {"La": [[0.663, 3.288, 9.874], [2.784, 0.544, 3.824], [8.839, 0.448, 2.931], [6.79, 7.341, 3.347], [3.84, 4.651, 3.251]], "O": [[9.749, 8.527, 7.08], [7.479, 9.457, 8.906], [9.927, 1.217, 5.855], [8.27, 3.346, 5.532], [10.201, 10.143, 1.903], [0.274, 10.365, 5.727], [6.294, 0.426, 1.812], [9.756, 7.002, 3.446], [5.639, 3.153, 6.665], [5.281, 5.046, 10.347], [4.755, 5.71, 7.779], [11.049, 5.652, 9.387], [6.811, 7.213, 7.646], [0.724, 8.426, 2.399], [4.787, 8.495, 2.891], [3.368, 5.076, 0.947], [8.468, 1.585, 0.737], [2.394, 1.532, 5.897], [2.122, 9.348, 4.41], [10.045, 2.433, 2.537], [2.078, 2.699, 2.767], [4.852, 9.057, 9.245], [10.567, 10.966, 8.093], [9.728, 3.402, 10.282], [3.295, 8.297, 7.029], [8.49, 5.837, 10.34], [10.346, 3.534, 7.69], [8.114, 7.597, 5.344], [9.402, 6.198, 7.613], [3.569, 10.465, 2.172], [10.858, 8.639, 9.873], [0.005, 2.985, 4.635], [2.828, 4.366, 5.325], [9.562, 5.012, 1.372], [7.232, 2.672, 2.927], [6.762, 10.045, 3.55], [2.985, 7.837, 0.864], [0.612, 11.399, 3.217], [5.159, 6.858, 5.131], [0.687, 7.412, 7.35], [7.341, 4.144, 8.527], [4.876, 2.936, 1.198], [2.526, 4.765, 10.193], [11.167, 10.986, 10.923], [8.363, 9.994, 11.161], [3.512, 3.372, 7.996], [2.271, 10.263, 10.088], [2.461, 2.328, 11.173], [5.041, 2.709, 9.887], [5.273, 10.428, 11.411], [9.924, 7.731, 0.719], [2.809, 6.737, 3.443], [7.075, 0.992, 4.85], [6.372, 5.977, 1.514], [4.606, 2.47, 4.445], [1.551, 9.846, 7.818], [6.688, 8.868, 1.162], [9.728, 10.231, 4.403], [6.014, 9.182, 6.393], [10.211, 5.181, 5.407], [7.419, 3.776, 0.251], [8.069, 10.567, 6.449], [11.45, 3.19, 0.706], [4.613, 11.205, 5.142], [2.428, 7.406, 9.758], [6.148, 4.666, 4.143], [11.481, 8.044, 5.031], [1.007, 1.185, 8.98], [0.379, 5.122, 2.811], [6.441, 7.41, 10.608], [0.634, 6.242, 0.469]], "Ta": [[10.668, 6.406, 1.868], [6.671, 2.263, 1.258], [2.347, 6.34, 11.405], [6.79, 5.634, 11.295], [11.487, 9.745, 3.615], [3.792, 3.501, 11.154], [0.323, 3.271, 2.732], [6.541, 9.238, 10.597], [10.809, 7.307, 8.528], [6.5, 3.013, 4.841], [9.969, 10.945, 6.317], [9.106, 4.713, 8.962], [9.867, 7.036, 5.488], [6.351, 10.774, 5.222], [3.035, 8.959, 8.965], [3.527, 2.92, 6.144], [0.609, 10.992, 9.277], [5.325, 4.021, 8.46], [10.063, 9.544, 0.094], [5.432, 10.166, 1.805], [2.834, 8.374, 2.735], [10.111, 3.285, 5.856], [5.072, 7.381, 6.829]], "Ti": [[9.563, 3.191, 0.682], [1.375, 8.87, 6.155], [7.737, 8.715, 7.295]]}}, "structure_relaxed_by_dft": {"cubic_cell_side_angstrom": 11.313, "positions_angstrom": {"La": [[0.715, 3.156, 9.844], [2.868, 0.565, 4.228], [8.127, 0.396, 2.845], [6.463, 7.186, 3.523], [3.297, 4.666, 3.238]], "O": [[9.742, 8.601, 6.814], [7.416, 8.719, 8.819], [9.495, 1.294, 6.227], [8.181, 3.442, 5.1], [9.801, 10.164, 2.045], [0.259, 10.474, 5.65], [5.874, 0.417, 1.666], [9.796, 6.493, 3.433], [5.749, 3.63, 6.41], [5.561, 4.812, 9.985], [4.132, 5.749, 7.469], [11.1, 5.721, 9.056], [6.434, 6.514, 7.365], [0.702, 9.247, 1.871], [4.461, 8.143, 2.337], [3.526, 5.26, 0.602], [8.16, 1.342, 0.602], [2.586, 1.631, 6.315], [1.944, 9.453, 4.111], [9.63, 2.218, 2.587], [2.237, 2.473, 2.891], [4.578, 8.364, 8.489], [10.156, 10.811, 8.235], [9.687, 3.497, 10.266], [2.943, 8.43, 6.561], [8.551, 5.933, 10.375], [10.263, 3.551, 7.701], [8.143, 7.247, 5.333], [9.183, 6.615, 7.846], [3.417, 10.397, 2.171], [10.885, 8.593, 9.82], [11.251, 2.701, 4.69], [2.75, 4.351, 5.515], [9.4, 4.655, 1.392], [6.838, 2.521, 2.729], [6.164, 9.931, 3.624], [2.5, 7.928, 0.409], [0.525, 0.511, 3.224], [4.494, 6.818, 4.852], [0.451, 7.113, 6.515], [7.605, 4.282, 8.266], [4.779, 3.3, 1.2], [2.556, 4.707, 9.708], [11.242, 10.864, 11.01], [8.632, 9.467, 11.04], [4.237, 3.327, 8.344], [2.396, 10.256, 9.568], [2.599, 2.378, 10.94], [5.342, 2.053, 10.43], [5.275, 9.925, 11.05], [10.345, 7.439, 0.952], [2.041, 6.793, 2.929], [6.81, 0.977, 4.927], [6.966, 6.018, 1.671], [4.488, 2.454, 4.617], [0.915, 9.228, 7.767], [6.849, 8.854, 1.395], [9.435, 10.405, 4.435], [6.113, 8.615, 6.106], [10.234, 5.102, 5.611], [7.402, 3.618, 0.246], [7.792, 10.254, 6.622], [11.259, 2.542, 0.811], [4.472, 10.912, 5.82], [1.89, 7.244, 9.206], [5.769, 4.763, 3.832], [11.163, 8.281, 4.455], [0.878, 1.161, 8.776], [0.507, 4.479, 2.809], [6.111, 7.182, 10.704], [0.685, 5.484, 0.363]], "Ta": [[10.691, 5.784, 1.914], [6.23, 2.128, 0.753], [2.21, 6.174, 10.936], [6.984, 5.497, 11.261], [11.17, 10.081, 3.49], [3.956, 3.517, 10.654], [0.353, 2.533, 2.736], [6.807, 8.87, 10.681], [10.956, 7.462, 8.29], [6.383, 3.131, 4.444], [9.648, 10.768, 6.424], [9.295, 4.791, 8.918], [9.986, 6.91, 5.3], [6.185, 10.573, 5.417], [2.789, 8.753, 8.557], [3.693, 3.068, 6.381], [0.497, 10.779, 9.228], [5.718, 4.719, 8.013], [10.355, 9.245, 0.404], [5.215, 9.925, 1.696], [2.512, 8.444, 2.284], [9.896, 3.192, 5.846], [4.673, 7.338, 6.6]], "Ti": [[9.307, 2.797, 0.792], [1.161, 8.815, 5.79], [7.755, 8.097, 7.179]]}}, "run_times": ["melt and quench on the learned potential PET-MAD-S 1.6 (with VASP's single points, to correct its pressure), 6 runs (96 to 102 atoms): 5,693 to 10,340 s each on 4 vCPUs (AMD EPYC, Intel Xeon).", "r²SCAN+rVV10 relaxation in VASP, 6 runs (96 to 102 atoms): 1,183 to 7,700 s each on 16 vCPUs (AMD EPYC, Intel Xeon).", "r²SCAN response to a field in VASP, 4 runs (99 to 102 atoms): 2,013 to 5,810 s each on 16 vCPUs (AMD EPYC, Intel Xeon).", "r²SCAN+rVV10 force constants in VASP, 4 runs (99 to 102 atoms): 722 to 1,130 s each on 16 vCPUs (AMD EPYC, Intel Xeon).", "r²SCAN+rVV10 elastic constants in VASP, 6 runs (96 to 102 atoms): 1,374 to 4,269 s each on 16 vCPUs (AMD EPYC, Intel Xeon).", "HSE06 levels in VASP, 4 runs (99 to 102 atoms): 373 to 639 s each on 16 vCPUs (AMD EPYC).", "r²SCAN optical spectrum in VASP, 4 runs (99 to 102 atoms): 1,146 to 2,631 s each on 16 vCPUs (AMD EPYC, Intel Xeon).", "r²SCAN response to a field in VASP (again, by damped steps, as the Born charges had missed their sum rule) (102 atoms): 3,913 s on 16 vCPUs (Intel Xeon)."]}